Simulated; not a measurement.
{"material": "amorphous SiO₂/largely crystalline HfO₂ with an oxide layer of 50% Ta and 50% V", "family": "dipole layers between amorphous silica and largely crystalline hafnia", "design": {"dopant": "Ta", "codopant": "V", "share": 50}, "added_cations_1e14_per_cm2": {"Ta": 3.63, "V": 3.63}, "method": "Learned potentials made this structure. NEP89 quenched the two films, and PET-MAD relaxed them, and then, with every mass set to 25 u, melted the middle of the stack at 5000 K, held it at 3200 K for 4.5 ps, cooled it to 1400 K in 9 ps and then to 100 K, and relaxed it. r²SCAN at 500 eV (PAW, Γ point, dipole correction) then relaxed it for up to 12 steps, towards 0.12 eV/Å. Atoms tagged 0 stayed where the potentials put them, and those tagged 2 moved as one body. The undoped stacks' and crystalline oxides' values were calculated beforehand in the DFT code, with the same PAW files. A threshold shift is the vacuum step of a blank, which is the same stack with a layer of HfO₂, less this stack's.", "check_against_measurements": "This method missed its check: for six elements, differences between mean shifts were 0.32 V off, where 0.25 was allowed and predicting no change gives 0.44. That supports a large change's direction, and not its size. The other quantities are unchecked. No measured shift was compared for V.", "limits": "There is no silicon channel, gate metal or fixed charge, and the layer was put at the interface by hand. The potentials have no explicit long-range electrostatics. PET-MAD's energies favour large dipoles more than r²SCAN's do, so it probably exaggerates differences between layers. The slab's free faces can set its gap. The melt's height is fixed by an assumed volume for each oxide, which the added thickness mostly repeats.", "note": "This is one small glass. Its step scatters from glass to glass by 0.6 to 1.2 V, depending on the layer, so only the mean of many is a prediction. A state's shares are as the DFT code divides it among the atoms, and another division would give other shares.", "zero_of_the_shifts": "The blank only adds HfO₂ to HfO₂, which should shift nothing, yet its vacuum step lies 0.26 ± 0.05 V from that of the stack with no layer, for an unknown cause. So the zero of these shifts is unsure by about that much, and those from the blank were mostly more negative than the measured ones.", "threshold_shift_of_all_cells_V": {"mean": -0.324, "standard_error": 0.056, "cells": 124, "mean_from_the_stack_with_no_layer": -0.07}, "r2SCAN": {"vacuum_step_hafnia_less_silica_eV": -0.109, "slab_gap_eV": 1.728, "highest_filled_state_shares": {"Si": 0.0, "O": 0.95, "Hf": 0.05, "Ta": 0.0, "V": 0.0}, "lowest_empty_state_shares": {"Si": 0.0, "O": 0.27, "Hf": 0.0, "Ta": 0.02, "V": 0.71}, "threshold_shift_V": -0.853, "largest_force_left_eV_per_angstrom": 0.094, "dopants": {"Ta": {"effective_coordination_number": 4.7, "oxygen_bond_angstrom": 1.919, "share_of_its_oxygens_on_Si": 0.11, "share_of_its_oxygens_on_Hf": 0.56}, "V": {"effective_coordination_number": 3.95, "oxygen_bond_angstrom": 1.714, "share_of_its_oxygens_on_Si": 0.07, "share_of_its_oxygens_on_Hf": 0.4}}, "Si_O_Si_bridges": 46, "oxygens_on_one_Si": 4, "O_O_bonds": 0}, "structure_from_the_learned_potentials": {"cell_angstrom": [10.5, 10.5, 30.0], "elements": "Si O Si O O Si Si O Si O O O O Si O Si O O O O Si O Si O O Si Si Si O O O O Si O O Si O O O Si O O O Si O Si O O O O O O O Si Si O O O O O O O Si Si Si O Si O O Si O O Hf Hf Hf Hf Hf O O O Hf Hf O Hf Hf O O O O O O Hf O O O O O O Hf Hf O Hf O O O O O O Hf O O O Hf O Hf O Hf Hf O O O O O Hf O Hf O O O O O Hf Hf O Hf Hf O O O O O O O O O Ta Ta O O O O O Ta O O Ta O O O O O O O V V O V O V O O O", "tags": "1111001010010000000001011110000101010010101000101011001100011111111100112221222221112211211212121111121211121212221211212212121212211221211121221111111111111111111111111111", "positions_angstrom": [[7.094, 4.777, 9.083], [5.213, 2.358, 11.77], [9.778, 1.174, 11.445], [9.789, 10.228, 12.29], [0.617, 8.298, 5.774], [5.634, 7.336, 8.455], [5.522, 3.932, 11.447], [6.863, 6.361, 8.904], [9.615, 8.736, 11.67], [8.092, 10.269, 7.851], [0.619, 5.64, 5.91], [4.896, 8.169, 9.643], [3.835, 1.949, 5.284], [0.667, 4.243, 6.74], [4.625, 6.351, 7.629], [8.202, 0.136, 6.256], [4.425, 3.103, 7.526], [7.179, 9.641, 5.444], [0.771, 4.534, 8.338], [8.822, 2.155, 8.485], [4.677, 1.736, 8.364], [5.808, 4.116, 9.842], [8.435, 2.931, 7.118], [0.435, 0.918, 10.191], [2.738, 2.162, 12.097], [3.046, 5.95, 11.378], [3.932, 1.427, 11.283], [1.352, 7.004, 6.37], [7.817, 1.752, 6.133], [5.42, 7.312, 5.283], [9.778, 3.491, 6.418], [10.244, 8.79, 10.131], [3.579, 0.453, 5.927], [0.845, 6.84, 16.312], [2.006, 3.444, 6.307], [4.371, 8.627, 11.116], [9.753, 10.49, 5.776], [1.272, 7.04, 8.004], [3.157, 7.586, 11.475], [5.799, 8.831, 5.849], [6.934, 4.29, 12.203], [2.869, 7.014, 5.822], [2.5, 0.728, 17.278], [7.788, 0.97, 8.899], [6.238, 1.427, 8.688], [0.658, 9.84, 6.272], [8.37, 4.582, 10.041], [2.009, 0.063, 5.717], [0.161, 6.15, 10.257], [0.725, 9.852, 7.881], [8.64, 2.4, 11.424], [8.049, 8.34, 11.706], [3.978, 0.544, 7.505], [3.627, 3.347, 6.13], [0.186, 6.013, 11.868], [8.644, 0.289, 10.118], [5.976, 8.555, 7.442], [4.214, 4.76, 5.531], [7.401, 4.099, 7.641], [1.714, 5.551, 12.246], [10.375, 7.509, 12.435], [3.808, 1.781, 9.714], [8.428, 4.01, 11.56], [1.247, 5.86, 9.115], [6.897, 8.318, 12.84], [4.332, 5.022, 11.846], [10.424, 10.157, 9.313], [8.257, 0.686, 14.731], [4.566, 9.791, 5.366], [4.319, 6.324, 6.026], [9.598, 4.875, 12.31], [2.694, 5.618, 9.819], [6.899, 4.342, 23.186], [9.487, 2.588, 24.284], [4.236, 9.591, 24.277], [2.898, 3.959, 18.954], [9.489, 9.588, 24.282], [8.34, 0.842, 24.71], [5.49, 6.089, 22.701], [2.768, 6.09, 22.897], [1.653, 4.341, 23.188], [5.847, 6.034, 20.575], [4.68, 7.52, 19.735], [0.106, 2.655, 20.579], [9.486, 6.087, 24.284], [5.53, 4.344, 24.661], [9.686, 4.452, 19.925], [9.042, 1.414, 20.123], [0.28, 7.843, 24.65], [7.227, 6.38, 19.132], [5.692, 4.228, 15.279], [1.653, 7.842, 23.18], [6.492, 2.092, 18.73], [8.338, 4.341, 24.712], [0.186, 2.035, 12.555], [0.279, 4.337, 24.658], [10.16, 6.879, 19.087], [1.294, 1.0, 21.026], [2.738, 7.92, 19.31], [5.761, 6.166, 15.015], [3.555, 9.768, 20.045], [6.902, 7.836, 23.182], [2.665, 1.379, 14.546], [2.766, 2.593, 22.9], [6.448, 0.784, 20.954], [8.751, 9.412, 18.512], [8.666, 7.123, 17.078], [0.241, 2.583, 22.702], [5.553, 2.687, 20.486], [8.02, 6.087, 22.89], [6.347, 9.76, 18.842], [5.487, 2.599, 22.701], [6.903, 0.841, 23.182], [2.766, 9.592, 22.889], [10.282, 8.368, 17.601], [5.529, 0.843, 24.649], [8.836, 5.361, 18.284], [2.281, 0.676, 19.346], [8.34, 7.834, 24.71], [1.545, 4.194, 21.052], [8.015, 2.593, 22.896], [3.089, 7.845, 24.707], [6.793, 4.256, 21.069], [4.236, 2.593, 24.287], [1.658, 7.683, 21.043], [1.65, 0.841, 23.183], [2.286, 4.62, 17.041], [3.089, 0.84, 24.708], [8.661, 1.438, 17.373], [0.238, 9.592, 22.697], [5.53, 7.842, 24.653], [5.452, 9.42, 20.611], [0.633, 5.985, 20.574], [3.089, 4.344, 24.717], [4.238, 6.092, 24.286], [7.067, 8.016, 17.906], [5.489, 9.587, 22.694], [1.292, 9.266, 18.711], [2.289, 9.184, 14.977], [3.957, 6.919, 14.694], [0.245, 6.086, 22.703], [3.737, 2.075, 19.836], [0.28, 0.836, 24.656], [8.012, 9.588, 22.9], [6.682, 7.901, 21.149], [6.02, 3.161, 16.814], [1.587, 2.577, 13.612], [7.347, 4.257, 17.518], [10.144, 4.553, 16.898], [7.075, 7.11, 13.887], [5.83, 7.065, 16.697], [5.491, 8.099, 12.119], [1.593, 0.281, 15.784], [4.486, 4.554, 20.126], [0.018, 9.888, 16.28], [7.869, 0.675, 18.918], [3.31, 8.095, 17.268], [8.409, 3.178, 15.259], [4.071, 10.251, 11.34], [1.313, 2.574, 18.948], [6.03, 1.399, 15.94], [7.259, 9.389, 16.26], [4.869, 9.524, 15.41], [9.086, 1.796, 15.666], [3.666, 8.359, 15.65], [4.449, 3.505, 17.657], [6.577, 10.398, 15.182], [1.336, 4.234, 14.508], [1.021, 5.152, 16.114], [6.686, 9.778, 13.533], [2.22, 5.921, 19.243], [0.36, 1.789, 15.182]]}, "structure_after_r2SCAN": {"cell_angstrom": [10.5, 10.5, 30.0], "elements": "Si O Si O O Si Si O Si O O O O Si O Si O O O O Si O Si O O Si Si Si O O O O Si O O Si O O O Si O O O Si O Si O O O O O O O Si Si O O O O O O O Si Si Si O Si O O Si O O Hf Hf Hf Hf Hf O O O Hf Hf O Hf Hf O O O O O O Hf O O O O O O Hf Hf O Hf O O O O O O Hf O O O Hf O Hf O Hf Hf O O O O O Hf O Hf O O O O O Hf Hf O Hf Hf O O O O O O O O O Ta Ta O O O O O Ta O O Ta O O O O O O O V V O V O V O O O", "tags": "1111001010010000000001011110000101010010101000101011001100011111111100112221222221112211211212121111121211121212221211212212121212211221211121221111111111111111111111111111", "positions_angstrom": [[7.156, 4.785, 9.094], [5.426, 2.225, 11.701], [10.133, 1.165, 11.681], [9.853, 10.162, 12.293], [0.617, 8.298, 5.774], [5.634, 7.336, 8.455], [5.644, 3.821, 11.436], [6.863, 6.361, 8.904], [9.771, 8.672, 11.647], [8.092, 10.269, 7.851], [0.619, 5.64, 5.91], [5.002, 8.098, 9.719], [3.835, 1.949, 5.284], [0.667, 4.243, 6.74], [4.625, 6.351, 7.629], [8.202, 0.136, 6.256], [4.425, 3.103, 7.526], [7.179, 9.641, 5.444], [0.771, 4.534, 8.338], [8.822, 2.155, 8.485], [4.677, 1.736, 8.364], [5.9, 4.074, 9.847], [8.435, 2.931, 7.118], [0.563, 0.893, 10.299], [3.001, 1.844, 12.216], [3.148, 5.834, 11.418], [4.163, 1.25, 11.282], [1.352, 7.004, 6.37], [7.817, 1.752, 6.133], [5.42, 7.312, 5.283], [9.778, 3.491, 6.418], [10.42, 8.792, 10.143], [3.579, 0.453, 5.927], [1.997, 6.045, 16.68], [2.006, 3.444, 6.307], [4.594, 8.483, 11.238], [9.753, 10.49, 5.776], [1.272, 7.04, 8.004], [3.387, 7.445, 11.607], [5.799, 8.831, 5.849], [7.064, 4.138, 12.224], [2.869, 7.014, 5.822], [3.542, -0.093, 17.43], [7.788, 0.97, 8.899], [6.238, 1.427, 8.688], [0.658, 9.84, 6.272], [8.432, 4.532, 10.056], [2.009, 0.063, 5.717], [0.237, 6.116, 10.304], [0.725, 9.852, 7.881], [9.015, 2.383, 11.539], [8.246, 8.138, 11.604], [3.978, 0.544, 7.505], [3.627, 3.347, 6.13], [0.312, 5.988, 11.916], [8.754, 0.221, 10.0], [5.976, 8.555, 7.442], [4.214, 4.76, 5.531], [7.401, 4.099, 7.641], [1.817, 5.479, 12.301], [10.571, 7.501, 12.47], [3.871, 1.696, 9.754], [8.589, 3.958, 11.574], [1.29, 5.855, 9.124], [7.219, 7.982, 12.854], [4.41, 4.845, 11.824], [10.396, 10.206, 9.365], [9.221, -0.245, 15.045], [4.566, 9.791, 5.366], [4.319, 6.324, 6.026], [9.686, 4.883, 12.35], [2.738, 5.61, 9.843], [8.068, 3.357, 23.462], [10.655, 1.604, 24.56], [5.404, 8.606, 24.553], [4.035, 3.034, 19.193], [10.657, 8.603, 24.558], [9.508, -0.143, 24.986], [6.658, 5.105, 22.977], [3.937, 5.106, 23.173], [2.821, 3.357, 23.464], [7.002, 5.078, 20.849], [5.722, 6.55, 20.168], [1.259, 1.703, 20.856], [10.654, 5.102, 24.56], [6.699, 3.359, 24.937], [10.836, 3.536, 20.176], [10.171, 0.491, 20.422], [1.448, 6.859, 24.926], [8.302, 5.549, 19.356], [6.77, 3.498, 15.497], [2.821, 6.857, 23.457], [7.587, 1.168, 19.018], [9.507, 3.357, 24.988], [0.506, 1.797, 12.919], [1.448, 3.352, 24.934], [11.284, 6.006, 19.393], [2.461, 0.057, 21.26], [3.83, 6.999, 19.632], [6.677, 5.424, 15.08], [4.686, 8.853, 20.286], [8.07, 6.852, 23.458], [3.277, 0.55, 14.469], [3.934, 1.609, 23.177], [7.632, -0.2, 21.191], [9.817, 8.518, 18.812], [9.813, 6.268, 17.34], [1.41, 1.599, 22.978], [6.671, 1.763, 20.756], [9.189, 5.103, 23.166], [7.41, 8.768, 19.14], [6.655, 1.615, 22.977], [8.071, -0.143, 23.459], [3.934, 8.607, 23.165], [11.368, 7.554, 17.932], [6.697, -0.142, 24.925], [9.941, 4.522, 18.602], [3.42, -0.238, 19.565], [9.508, 6.849, 24.986], [2.686, 3.236, 21.33], [9.183, 1.608, 23.172], [4.258, 6.86, 24.984], [7.945, 3.302, 21.329], [5.405, 1.608, 24.563], [2.779, 6.728, 21.332], [2.818, -0.144, 23.459], [3.296, 3.685, 17.291], [4.258, -0.145, 24.984], [9.681, 0.449, 17.708], [1.406, 8.608, 22.973], [6.698, 6.857, 24.93], [6.551, 8.404, 20.909], [1.762, 5.023, 20.849], [4.257, 3.36, 24.994], [5.406, 5.107, 24.562], [8.169, 7.136, 18.06], [6.657, 8.602, 22.97], [2.416, 8.39, 18.996], [3.237, 8.361, 15.288], [4.805, 6.025, 15.041], [1.413, 5.102, 22.98], [4.872, 1.164, 20.042], [1.448, -0.148, 24.932], [9.18, 8.604, 23.176], [7.836, 6.922, 21.433], [7.164, 2.413, 16.998], [2.108, 1.934, 13.896], [8.392, 3.416, 17.941], [11.153, 3.77, 17.104], [7.472, 6.656, 13.722], [6.99, 6.163, 16.786], [5.74, 8.009, 12.237], [2.55, -0.49, 15.981], [5.635, 3.602, 20.38], [1.032, 9.101, 16.592], [8.884, -0.266, 19.338], [4.436, 7.22, 17.599], [9.089, 2.214, 15.79], [4.336, 10.11, 11.363], [2.433, 1.653, 19.202], [6.965, 0.552, 16.242], [8.211, 8.531, 16.495], [5.834, 8.602, 15.685], [9.96, 0.864, 16.052], [4.593, 7.502, 15.96], [5.569, 2.67, 17.859], [7.473, 9.599, 15.482], [2.265, 3.604, 14.716], [2.072, 4.37, 16.412], [7.318, 9.342, 13.741], [3.338, 4.982, 19.51], [1.193, 1.074, 15.545]]}, "run_times": ["melt and quench of 2 cells with the learned potential PET-MAD, 64 runs (172 atoms): 1,992 to 7,139 s each on 4 vCPUs (AMD EPYC, Intel Xeon).", "r²SCAN relaxation, 128 runs (172 atoms): 123 to 1,000 s each on 16 vCPUs (AMD EPYC, Intel Xeon).", "HSE06 single point, 4 runs (172 atoms): 624 to 1,039 s each on 16 vCPUs (AMD EPYC, Intel Xeon)."]}